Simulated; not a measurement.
{"formula": "RuAl2", "space_group": "Fddd", "property": "point defect", "of": {"defect": "Ru vacancy"}, "method": {"name": "r²SCAN supercell at one k-point, searched from several starting structures in PBEsol, corrected for its size, and set against HSE06's band edges", "program": "VASP 6.6.1, with our DFT code for the band edges and the permittivity, and pydefect 0.10.1 for the correction", "known_error": "This sort of defect wasn't checked systematically, but donors' levels deeper than 0.1 eV were 0.4 eV from measured ones on average, and anion vacancies' 0.6 eV; formation energies were 0.5 eV off for Schottky and Frenkel pairs, nearly all in halides, and a like calculation of neutral oxygen vacancies was 0.8 eV off."}, "notes": ["Charges from +2 to −2 were calculated, in a supercell of 72 atoms whose images lie 9.9 Å apart. There, at one mean-value k-point, away from Γ, VASP relaxed eleven defect structures with PBEsol, and then, with r²SCAN, the best at each charge that the defect held. A relaxation stops, often at its first step in the second functional, once it is predicted to gain under 4 meV more in the first or 8 meV in the second, and that gain is counted. One that runs out of steps may have up to 50 meV left. The size correction (after Kumagai and Oba) uses a static permittivity of 31 to 59 by axis.", "The remaining notes are on the crystal's structure and ground state.", "In an intermetallic compound, boride, carbide or silicide of a transition metal, the gap in r²SCAN can be too wide as well as too narrow."], "caution": "Some of these results are doubtful; see the notes after them.", "structure": {"origin_choice": 2, "cell": {"a": 4.707, "b": 7.979, "c": 8.783}, "sites": [["Ru", "8a", 0.125, 0.125, 0.125], ["Al", "16f", 0.125, 0.454, 0.125]], "relaxed_in": "r²SCAN", "starting_structure": "a calculated one from the Materials Project"}, "values": {"host_band_gap_eV": 0.59, "stable_charges": null, "transition_levels": [{"charges": "+2/+1", "above_valence_band_eV": null, "below_conduction_band_eV": null}], "formation_energy_with_fermi_level_at_valence_band_top_eV": {"+2": 1.88, "+1": null}, "formation_energy_with_fermi_level_in_mid_gap_eV": null, "growth_for_these_energies": {"favours_the_defect": "most", "chemical_potentials_from_elements_at_0_K_eV": {"Ru": -2.11}, "in_equilibrium_with": ["solid Ru₄Al₁₃ from the Materials Project"]}, "opposite_growth": {"chemical_potentials_from_elements_at_0_K_eV": {"Ru": -0.75}, "in_equilibrium_with": ["solid Ru₂Al₃ from the Materials Project"], "adds_to_formation_energy_eV": 1.36}}, "ground_state": {"method": "r²SCAN", "program": "our DFT code", "energy_above_hull_meV_per_atom": 0, "magnetic_order": "none"}, "notes_on_the_results": {"notes": ["Aligned by the mean electrostatic potential, HSE06's valence-band top lies 0.25 eV below r²SCAN's, and its conduction-band bottom 0.16 eV above r²SCAN's, whose gap is 0.18 eV with the supercell's settings. Unless it is said below, a deep level stays put while those edges move, so its depth changes by that edge's shift.", "The level (+2/+1) isn't settled: at a charge of +1, its electron might trap itself in so polar a crystal, and no distortion that would trap it was calculated. Whatever that state's energy, the charges +2 and 0 cross 0.08 eV above the valence-band top and 0.51 eV below the conduction-band bottom.", "At a charge of 0, its 10 nearest Al (at first 2.57 to 2.72 Å away) move by under 0.05 Å on average. At a charge of +2, its 10 nearest Al (at first 2.57 to 2.72 Å away) move about 0.05 Å outwards.", "These further numbers aren't settled. A state at a charge of +1 isn't counted, since a carrier might trap itself more deeply. If it is counted, then by r²SCAN's own states, at +2, +1, 0, −1 and −2, (+2/+1) lies 0.00 eV above the valence-band top, and (+1/0) lies 0.16 eV above the valence-band top.", "Whether a charge more negative than +1 is stable isn't known, since that turns on an energy that this method can't give.", "These numbers aren't settled, and are only for information. The charges that came out stable are +2 and 0. With the Fermi level at the valence-band top, the formation energy came out at 2.42 eV or less at a charge of +1, 2.04 eV at 0 and 3.43 eV at −2. A bound isn't a run's energy, but that of the next charge with a weakly bound carrier added. Counted from the valence-band top, the runs put the level (+2/0) at 0.08 eV. In mid-gap the formation energy came out at 2.04 eV."]}, "run_times": {"this_property": ["Our DFT code, r²SCAN single point (6 atoms, 5×5×5 k-mesh): 5 s on 4 vCPUs (AMD EPYC).", "Our DFT code, HSE06 single point with band energies (6 atoms, 180 k-points, bands at 7 k-points): 73 s on 16 vCPUs (AMD EPYC).", "Our DFT code, r²SCAN single point with band energies (6 atoms, 256 k-points, bands at 4 k-points): 7 s on 4 vCPUs (AMD EPYC).", "Our DFT code, r²SCAN DFPT Γ-point phonons, permittivity and Born charges with their ground state (6 atoms, 256 k-points, further k-points of its own for the field's response): 17 s on 16 vCPUs (AMD EPYC).", "pydefect, finite-size charge corrections, 13 runs: 2 to 7 s each on 4 vCPUs, summing to 47 s.", "Its runs, timed or not, include those on the perfect crystal, and any on an element, but not those behind its hull of competing phases."]}}